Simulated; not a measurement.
{"formula": "RbLiZn2O3", "space_group": "P4_2/mnm", "property": "Bader charges", "method": {"name": "r²SCAN, with Bader's analysis of the density", "program": "our DFT code", "known_error": "In our tests on over 100 crystals, our DFT code's and VASP's mean charges of an element differed by 0.01 e in the median, and by about 0.3 e at most, in perchlorates, where our DFT code's match a calculation with all the electrons."}, "notes": ["Sites are numbered by element in the order of the structure's list, and are given only where an element's atoms differ by 0.05 e or more.", "A Bader charge is not an oxidation state: in a salt it's usually smaller, and in an alloy it also counts how the atoms share the space.", "Our own script averages the atoms' charges, and gives any maximum of the density on a bond between two like atoms of a non-metal or metalloid to those atoms.", "The remaining notes are on the crystal's structure and ground state.", "The gap in r²SCAN is typically 20 to 30% too narrow, by our tests."], "values": {"mean_charges_e": {"Rb": 0.82, "Li": 0.88, "Zn": 1.22, "O": -1.38}, "charges_of_unlike_sites_e": {"O1": -1.45, "O2": -1.35}, "mean_basin_volumes_Å3": {"Rb": 22.1, "Li": 2.7, "Zn": 10.8, "O": 14.8}}, "structure": {"cell": {"a": 10.308, "c": 3.419}, "sites": [["Rb", "4f", 0.1095, 0.1095, 0], ["Li", "4g", 0.2015, 0.7985, 0], ["Zn", "8i", 0.1718, 0.4271, 0], ["O", "4f", 0.3583, 0.3583, 0], ["O", "8i", 0.1545, 0.6143, 0]], "relaxed_in": "r²SCAN", "starting_structure": "a measured one from the Crystallography Open Database"}, "ground_state": {"method": "r²SCAN", "program": "our DFT code", "energy_above_hull_meV_per_atom": 0, "magnetic_order": "none"}, "run_times": {"this_property": ["Our DFT code, r²SCAN single point with Bader charges (28 atoms, 108 k-points): 35 s on 4 vCPUs (AMD EPYC)."]}}